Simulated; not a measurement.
{"title": "Diffusion of Mg through Ti₃SiC₂, by Si vacancies", "series": ["Guests in Ti₃SiC₂, on the Si site", "Mg in conducting carbides, on a non-metal's site"], "method": "Plane-wave PAW DFT in our DFT code, in a neutral periodic cell of the ideal crystal, of fixed size, at 0 K, with no zero-point energy or spin–orbit coupling. The learned potential PET-OMat-S 1.0 proposed starting structures, and gives none of the values. r²SCAN relaxed them with quicker settings: a 2×2×2 k-mesh, a smearing of 0.2 eV, coarser grids, larger cores for a host's late metals, and plane waves that fade out around 390 eV. r²SCAN's energies are single points at those structures, on a 6×6×4 mesh (interpolated from a coarser one) with that cutoff at 390 eV and a search for lower electronic and magnetic states, and are extrapolated from a smearing of 0.1 eV to none. PBEsol, RPBE and optB86b-vdW gave single points on the coarse mesh, with spin only where r²SCAN has moments and with those structures stretched to each one's own lattice, and take r²SCAN's correction for the mesh.", "search": "The potential found 6 forms and tried 36 paths between them. r²SCAN then made 5 relaxations, screened the saddles that could matter by single points, and made 3 climbing-image elastic bands, from bent starts. No saddle's vibrations were calculated. The search allows one vacancy, within 6.1 Å of the guest, and at most one host atom on a wrong site, so it leaves out clusters of vacancies. This is diffusion through the perfect lattice, while in a real film grain boundaries are often much faster.", "definitions": "The migration barrier is the highest saddle of the lowest path found on which the guest can travel without end, over the defect's lowest form. The pair has to travel as a whole, so the vacancy must also get round the guest, or leave it and come back. A binding energy is positive where the two attract. The activation energies are the highest saddle over the lone guest on its site, with and without the cost of making the vacancy, and hold at low temperature while few guests are paired. But where a vacancy costs less than the binding energy, most guests on these sites are paired in equilibrium, so the one with equilibrium vacancies counts from the pair, and equals the migration barrier. Clusters aren't allowed for. A guest that prefers another sort of site has to pay that difference too. A removed host atom joins its own pure element (hexagonal close-packed Ti; diamond-cubic Si; diamond), so energies for different sites aren't for one equilibrium. A relaxation volume is by how much the defect would swell the crystal at a fixed shape (which the bulk modulus also assumes), and directions are on the conventional cell's three axes.", "known_errors": "Against measurements, the main method's activation energies with equilibrium vacancies, taken at a pure element's chemical potential or midway between the two and not at these records' narrower limits, were 51% off on average (2.25 eV, and at worst 101% too high, for Mo in MoSi₂) for 10 cases in TiC, ZrC, NbC, NiAl, MoSi₂, TiSi₂, CoSi₂ and TiN, and 9 were too high. That misses our mark for the values. The other functionals erred alike. The cell's size and the search's limits explain a part. The rest, which wasn't tested, is probably that real samples are off stoichiometry, and diffuse by clusters of defects or along boundaries. So diffusion in a real film may be many decades faster. The barrier wasn't checked apart from the other terms. In tests, a final mesh 1.6 times as dense moved 9 barriers by 0.01 eV on average (0.4% of their size, and 0.03 eV at most), and 21 vacancies' formation energies by 0.03 eV on average (1.4% of their size, and 0.13 eV at most). Cells of twice the size moved 14 barriers by 0.09 eV on average (3.0% of their size, and 0.39 eV at most), and 12 vacancies' formation energies by 0.07 eV on average (2.3% of their size, and 0.29 eV at most). VASP in our DFT code's place moved 7 barriers by 0.01 eV on average (0.3% of their size, and 0.02 eV at most), and 4 vacancies' formation energies by 0.01 eV on average (0.3% of their size, and 0.02 eV at most). The search can miss a lower path or form. Of 53 routes that a test searched again, twice as hard and with other potentials, 4 ended with a saddle or a resting form over 0.1 eV lower, and 2 with one that much higher, by up to 23% of the barrier. Binding energies are less sure in proportion. The denser mesh moved 7 of them by 0.03 eV on average (9% of their size, and 0.06 eV at most), and the larger cells moved 10 by 0.04 eV (10%, and 0.14 eV at most).", "host": {"name": "Ti₃SiC₂", "structure": "layered MAX phase", "space_group": "P6_3/mmc (194)", "r²SCAN lattice constants, Å": [3.067, 3.067, 17.681], "r²SCAN bulk modulus, GPa": 193, "supercell": "192 sites, at least 12.27 Å from their images", "formation energy, eV per atom": {"r²SCAN": -0.97, "PBEsol": -0.93, "RPBE": -0.86, "optB86b-vdW": -0.93}, "r²SCAN mean Bader charges, e": {"Ti": 1.62, "Si": -1.04, "C": -1.92}}, "values": {"migration barrier, eV": {"r²SCAN": 1.18, "PBEsol": 1.11, "RPBE": 1.11, "optB86b-vdW": 1.08}, "vacancy's formation energy, eV": {"against pure Si": {"r²SCAN": 2.04, "PBEsol": 2.48, "RPBE": 1.96, "optB86b-vdW": 2.3}}, "activation energy with equilibrium vacancies, eV": {"against pure Si": {"r²SCAN": 3.27, "PBEsol": 3.61, "RPBE": 3.09, "optB86b-vdW": 3.43}}, "binding energy of the lowest pair, eV": {"r²SCAN": -0.04, "PBEsol": -0.02, "RPBE": -0.03, "optB86b-vdW": -0.04}, "activation energy at a fixed concentration of vacancies, eV": {"r²SCAN": 1.23, "PBEsol": 1.13, "RPBE": 1.13, "optB86b-vdW": 1.13}, "r²SCAN binding energy of a pair 5.31 Å apart, eV": -0.04, "the path's highest hop that moves the guest": {"in which": "the guest moves 3.05 Å", "its top over the lowest pair, eV": {"r²SCAN": 1.18, "PBEsol": 1.11, "RPBE": 1.11, "optB86b-vdW": 1.08}}, "directions": "That barrier is for travel within the (0 0 1) plane or any equivalent. No way in all three dimensions was established. A vacancy that goes further than 6.1 Å from the guest wasn't tried, and might open more directions at that barrier.", "agreement": "r²SCAN, PBEsol, RPBE and optB86b-vdW put the migration barrier from 1.08 to 1.18 eV, a spread of 8% of r²SCAN's value."}, "rates": {"about": "Each is log₁₀ of a rate in s⁻¹, as ν exp(−E/kT) with that functional's energy. ν is 4.6 THz, the frequency in a sine-shaped well of the limiting hop's r²SCAN height, length and mass. That leaves out the entropy and the number of equivalent hops, which can add two or more decades, and an error of 0.1 eV is 0.75 decades at 400 °C.", "one pair's passages over the highest saddle": {"100 °C": {"r²SCAN": -3.3, "PBEsol": -2.3, "RPBE": -2.3, "optB86b-vdW": -2.0}, "400 °C": {"r²SCAN": 3.8, "PBEsol": 4.3, "RPBE": 4.4, "optB86b-vdW": 4.6}, "800 °C": {"r²SCAN": 7.1, "PBEsol": 7.4, "RPBE": 7.5, "optB86b-vdW": 7.6}}}, "the lowest form, in r²SCAN": {"form": "The guest is on a site of Si, 0.02 Å from its centre. Empty site: Si (5.3 Å from the guest).", "guest's nearest atoms' distances, Å": {"Ti": [2.77, 2.77, 2.78, 2.78, 2.78, 2.78], "Si": [2.93, 2.93, 2.97, 2.97, 2.97, 2.97]}, "guest's moment, μB": 0.0, "relaxation volume, Å³": 7.1, "atoms around the guest (x y z from it, Å)": "Ti 1.54 0.89 -2.12; Ti 1.54 0.89 2.12; Ti -1.56 0.89 -2.12; Ti -1.56 0.89 2.12; Ti -0.01 -1.80 2.12; Ti -0.01 -1.80 -2.12; Si -1.50 -2.52 0.00; Si -2.93 -0.04 0.00; Si 1.51 2.56 0.00; Si 1.40 -2.62 0.00; Si -1.57 2.52 0.00; Si 2.97 0.02 0.00"}, "the highest saddle, in r²SCAN": {"on a hop in which": "the guest moves 3.05 Å", "guest's nearest atoms' distances, Å": {"Si": [2.52, 2.8], "Ti": [2.57, 2.57, 2.93, 2.93, 2.94, 2.94], "C": [3.21, 3.22]}, "guest's Bader charge, e": 1.32, "guest's Bader volume, Å³": 7.8, "guest's moment, μB": 0.16, "relaxation volume, Å³": 8.6, "atoms around the guest (x y z from it, Å)": "Si 2.18 1.25 0.00; Ti -1.14 -0.66 -2.21; Ti -1.14 -0.66 2.21; Si -2.42 -1.41 0.00; Ti 0.50 2.03 -2.06; Ti 0.50 2.03 2.06; Ti 2.01 -0.59 -2.05; Ti 2.01 -0.59 2.06; C 0.46 0.26 -3.17; C 0.46 0.26 3.17"}, "path": {"about": "Energies here are r²SCAN's with the quicker settings, over form A, which is the lowest with the final ones. These hops can be repeated without end, and each round advances the guest by 2.66 Å along [1 2 0] on average.", "forms": {"A": {"energy, eV": 0.0, "form": "The guest is on a site of Si, 0.02 Å from its centre. Empty site: Si (5.3 Å from the guest)."}, "B": {"energy, eV": 0.22, "form": "The guest is on a site of Si, 0.01 Å from its centre. Empty site: Si (3.1 Å from the guest)."}}, "hops": [{"from": "A", "to": "B", "in which": "an atom of Si moves 3.06 Å", "top, eV": 0.81}, {"from": "B", "to": "B", "in which": "the guest moves 3.05 Å", "top, eV": 1.19}, {"from": "B", "to": "B", "in which": "an atom of Si moves 2.76 Å", "top, eV": 0.69}, {"from": "B", "to": "A", "in which": "an atom of Si moves 3.06 Å", "top, eV": 0.81}]}, "run_times": ["r²SCAN relaxation of the perfect supercell, in our DFT code (192 atoms): 189 s on 16 vCPUs (AMD EPYC).", "r²SCAN single points at the full cutoff, on the fine mesh with a search for lower electronic states, and on the coarse mesh, in our DFT code, 2 runs (191 to 192 atoms): 1,131 to 1,144 s each on 32 vCPUs (AMD EPYC, Intel Xeon).", "single points in PBEsol, RPBE, optB86b-vdW, in our DFT code, 2 runs (191 to 192 atoms): 349 to 435 s each on 8 vCPUs (AMD EPYC, Intel Xeon).", "relaxations of a reference crystal or molecule in each functional, in our DFT code, 10 runs (2 to 12 atoms): 4 to 38 s each on 8 vCPUs (AMD EPYC).", "a search for forms and paths with the learned potential PET-OMat-S 1.0, which only proposes structures (191 atoms): 820 s on 8 vCPUs (AMD EPYC).", "a stretch of the search for the lowest path, which is many r²SCAN relaxations and elastic bands, in our DFT code (191 atoms): 115 s on one H100.", "r²SCAN single points at the full cutoff, on the fine mesh with a search for lower electronic states, and on the coarse mesh, in our DFT code, 4 runs (191 to 192 atoms): 57 to 100 s each on one H100.", "single points in PBEsol, RPBE, optB86b-vdW, in our DFT code, 2 runs (191 to 192 atoms): 18 to 54 s each on one H100.", "a search for single sites' forms with the learned potential PET-OMat-S 1.0, which only proposes structures, 2 runs (191 to 192 atoms): 93 to 1,335 s each on 4 vCPUs (AMD EPYC).", "r²SCAN relaxations of one site, in our DFT code, 2 runs (191 to 192 atoms): 210 to 297 s each on 8 vCPUs (AMD EPYC, AMD EPYC 9755)."]}